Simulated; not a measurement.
{"property": "adsorption energy", "adsorbate": "C6H6", "adsorbate_name": "benzene", "adsorbate_formula": "C6H6", "surface": "bare monoclinic HfO₂(-111)", "series": ["Adsorption of aromatic rings on bare monoclinic HfO₂(-111), changing the ring", "Adsorption of C6H6 on bare oxides, changing the oxide", "Adsorption of C6H6 on monoclinic HfO₂(-111), changing how the surface is ended"], "definition": "The energy of the slab with one adsorbate, less those of the relaxed clean slab and the free adsorbate, so that a negative one means binding. It has no zero-point, thermal or spin–orbit term.", "method": "Plane-wave PAW DFT, with a dipole correction and Gaussian smearing of 0.01 eV, extrapolated to none. r²SCAN+rVV10 relaxed the slabs at a cutoff of 570 eV with the Γ point. rev-vdW-DF2, RPBE-D3, HSE06-D3 and ωB97M-V are self-consistent single points on those structures, at 510 eV (570 for ωB97M-V). D3 is the dftd3 library's, with zero damping for RPBE and Becke–Johnson damping for HSE06. The free adsorbate is in a box, at Γ, relaxed from a conformer that the learned potential OrbMol chose. The DFT code's cutoffs are the middle of a smooth edge, and its single points have its search for lower electronic states. The slab's runs have no spin, and that with the adsorbate was tested for a magnetic state.", "slab": "The slab was cut from the bulk crystal, with 3 trilayers, of which the lowest is held. Its back is bare and relaxed. Its cell has 72 O and 36 Hf, and one adsorbate on one side, which is 0.76 per nm².", "search": "The learned potential PET-MAD with D3 and another learned potential proposed poses from 240 starts and 64 further moves. DFT took a few steps in 10 trials, and went on to relax 4. The search was for the whole molecule, and didn't look for its reactions, whose products may lie much lower. Starts were put in contact, so a barrier may lie between the gas and a structure here.", "known_errors": "Against 25 measured energies of small molecules on bare MgO, TiO₂ and ZnO, r²SCAN+rVV10 passed our check. It missed them by 0.12 eV on average (20% of their mean), always binding too strongly, and changes between like cases by 0.08 eV (23%). The other methods' errors in the energies were 9% in rev-vdW-DF2, 17% in RPBE-D3, 24% in HSE06-D3 and 19% in ωB97M-V. In 76 adsorptions of molecules on silicon and, less often, its oxide and nitride, mostly weak ones, the mean differences from our values corrected to CCSD(T) were 8% (0.05 eV) for r²SCAN+rVV10, 10% for rev-vdW-DF2, 12% for ωB97M-V, 15% for RPBE-D3 and 17% for HSE06-D3. In 70 random cases, two searches that were at least as thorough as this one differed by over 0.05 eV in five (by up to 1.2 eV, or about 50%), and in a sixth only one of them found a minimum with the molecule whole. So a lower structure is missed in a few per cent or more. In 25 cases, 1.3 to 2 times the area moved the energy by 0.02 eV on average (1%), and 0.19 at most. In 27 cases on nine crystalline faces, a slab half as thick again moved it by 0.01 eV on average (1%) and 0.08 at most, but on rutile TiO₂(110) the thickness moved it by up to 0.3 eV (12%).", "adsorption_energy_eV": {"r²SCAN+rVV10": -0.93, "rev-vdW-DF2": -0.73, "RPBE-D3": -0.77, "HSE06-D3": -1.04, "ωB97M-V": -1.02}, "agreement": "The 5 functionals agree on the sign. They span 0.31 eV, or 33% of r²SCAN+rVV10's value.", "log10_of_the_desorption_rate_per_s": {"about": "Only an estimate, which takes the binding energy for the barrier. Its prefactor of 1e16 per second is assumed, and could be off by two or three powers of ten. Each 0.1 eV of error in the energy is about another, and r²SCAN+rVV10 mostly binds too strongly, so the true rate is probably higher, and may lie outside the range. A reaction may come first.", "150 °C": {"r²SCAN+rVV10": 5, "range_over_the_functionals": [4, 7]}, "300 °C": {"r²SCAN+rVV10": 8, "range_over_the_functionals": [7, 10]}}, "in_r²SCAN+rVV10": {"geometry": {"about": "A bond here is a distance within 0.4 Å of the sum of two covalent radii, or 0.3 Å with H, and a partial one within about 0.7 Å.", "binding": "Its C is near enough to the surface's Hf for a long or partial bond.", "bonds_to_the_surface": {"adsorbate C (which had bonds to 2 C and 1 H) to surface Hf (which had bonds to 6 O)": {"ang": [3.01], "bond_index_ICOBI": [0.07]}}, "height_of_its_lowest_C_over_the_outermost_O_ang": 1.58, "angles_free_and_adsorbed_deg": {"at its bonded C": [[120.0, 120.0, 120.0], [119.4, 120.0, 120.5]]}, "largest_move_in_the_slab_but_for_H_ang": {"O": 0.19}, "shortest_distance_to_its_periodic_images_ang": 7.21}, "parts_of_the_energy_eV": {"straining_the_slab": 0.15, "straining_the_adsorbate": 0.01, "joining_the_two_in_those_shapes": -1.09}, "rVV10's_term_within_the_whole_eV": -0.46, "bader_charges_e": {"net_on_the_adsorbate's_atoms": 0.05, "at_its_closest_bonds_before_and_after": {"adsorbate C (which had bonds to 2 C and 1 H)": [-0.01, -0.1], "surface Hf (which had bonds to 6 O)": [2.69, 2.69]}}, "dipole_of_the_free_adsorbate_debye": 0.0, "shift_of_the_vacuum_level_on_adsorption_eV": -0.46, "structure": {"about": "In Å, from the slab's nearest atom, with z along the outward normal.", "cell_ang": [[11.87, 0.0, 0.0], [-4.945, 11.033, 0.0], [0.0, 0.0, 30.0]], "adsorbate": ["C 3.60 4.26 1.99", "C 4.12 3.00 2.29", "C 3.30 1.88 2.22", "C 1.96 2.01 1.86", "C 1.44 3.27 1.57", "C 2.26 4.40 1.64", "H 4.24 5.14 2.06", "H 5.16 2.90 2.54", "H 3.70 0.90 2.46", "H 1.32 1.13 1.77", "H 0.39 3.38 1.36", "H 1.84 5.39 1.45"], "nearest_atoms_of_the_slab": ["O 0.00 0.00 0.00", "O -0.26 2.52 -1.02", "O 0.66 7.32 -0.01", "O 3.60 6.45 -0.46", "O 6.29 3.67 0.00", "O 0.53 4.85 -1.18", "Hf 1.69 3.07 -1.42", "O 3.64 2.62 -0.72", "Hf 4.75 4.53 -0.90", "Hf 1.75 6.52 -1.46", "Hf -1.48 4.28 -1.20", "O 2.94 -0.94 -0.44", "O -2.67 2.75 -0.45", "O 6.03 6.21 -0.94", "Hf 4.14 0.60 -1.18", "Hf 1.08 -0.84 -1.43", "O 2.07 1.05 -1.95", "O 2.88 4.65 -2.14", "Hf -1.52 0.85 -0.93"]}}, "orbital_levels_from_the_vacuum_eV": {"about": "A thin slab's edges differ from a thick crystal's, and may be those of either face. An empty level within 1.2 eV of the vacuum is left out.", "r²SCAN+rVV10": {"clean_slab_over_the_whole_zone": {"highest_filled": -6.84, "lowest_empty": -2.36}, "free_adsorbate": {"highest_filled": -6.51}, "clean_slab_on_the_mesh": {"highest_filled": -6.86, "lowest_empty": -2.3}, "with_the_adsorbate_on_the_mesh": {"highest_filled": -6.4, "lowest_empty": -2.18, "shares_of_those_on_the_adsorbate": [0.0, 0.66]}}, "HSE06": {"clean_slab_over_the_whole_zone": {"highest_filled": -7.52, "lowest_empty": -1.91}, "free_adsorbate": {"highest_filled": -6.95}, "with_the_adsorbate_on_the_mesh": {"highest_filled": -7.09, "lowest_empty": -1.8, "shares_of_those_on_the_adsorbate": [0.0, 0.68]}}}, "runs_below": "They are those on the slab with its adsorbate, and any that ran out of memory. The references' had like inputs, and are left out with their warnings. The first steps were stopped after six on purpose, which the DFT code can call a failure.", "run_times": ["relaxations with a learned potential, and not DFT (120 atoms): 21 s on one shared H100.", "search for poses with the learned potential PET-MAD-S 1.6.0 and D3 (120 atoms): 1,416 s on 16 vCPUs (AMD EPYC).", "r²SCAN+rVV10 first steps from several poses in the DFT code, 3 runs (120 atoms): 354 to 1,433 s each on 8 vCPUs (AMD EPYC, Intel Xeon).", "r²SCAN+rVV10 relaxation, 4 runs (120 atoms): 119 to 1,528 s each on 8 vCPUs (Intel Xeon).", "r²SCAN+rVV10 single point, 2 runs (120 atoms): 746 to 1,943 s each on 8 vCPUs (Intel Xeon).", "rev-vdW-DF2 and RPBE single points (120 atoms): 90 s on 8 vCPUs (Intel Xeon).", "HSE06 single point (120 atoms): 925 s on 8 vCPUs (AMD EPYC).", "run in the DFT code that needed more memory: 1,364 s on 8 vCPUs (Intel Xeon).", "ωB97M-V single point (120 atoms): 3,044 s on 16 vCPUs (Intel Xeon)."]}